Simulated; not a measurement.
{"formula": "La3Mg2Au3Tl", "space_group": "Amm2", "property": "vacancy", "of": {"defect": "Tl vacancy", "charge": 0}, "method": {"name": "r²SCAN supercell, relaxed in a fixed cell", "program": "dft", "known_error": "In 25 pure metals the vacancy's energy was 0.3 eV from the measured one on average and up to 1.1 eV off; no alloy or metallic compound was checked, and of magnetic compounds only two oxides, whose O vacancies were 0.3 and 0.9 eV too high."}, "notes": ["It is in a supercell of 54 atoms that repeats every 11.5 Å.", "Its cell was run without spin, so no moment was looked for.", "In the compound the chemical potential of Tl is at most its element's, and wherever it is lower, the vacancy costs less by as much.", "The values leave out spin–orbit coupling."], "structure": {"cell": {"a": 4.218, "b": 13.574, "c": 8.03}, "sites": [["La", "2a", 0, 0, 0], ["La", "4d", 0, 0.2027, 0.3698], ["Mg", "4e", 0.5, 0.1198, 0.6993], ["Au", "2a", 0, 0, 0.6084], ["Au", "4e", 0.5, 0.1736, 0.0661], ["Tl", "2b", 0.5, 0, 0.3356]], "relaxed_in": "r²SCAN", "starting_structure": "a guess, made by putting other elements into another crystal's structure, and relaxing or resizing it with learned potentials"}, "values": {"formation_energy_with_its_atom_put_in_its_element_eV": 1.4, "the_same_with_no_atom_moved_eV": 1.45, "element_as": "hcp Tl (space group P6_3/mmc)", "change_of_net_moment_muB": null}, "ground_state": {"method": "r²SCAN", "program": "dft", "energy_above_hull_meV_per_atom": 0, "magnetic_order": "none"}, "notes_on_the_results": {"notes": ["Relaxing moves the nearest atoms: 4 Au by 0.01 Å outwards on average; 2 Mg by 0.02 Å outwards; 6 La by 0.05 Å inwards on average.", "A learned potential (PET-OMat) gave DFT its first guess, and found no other low minimum by pushing the atoms around this vacancy."]}, "run_times": {"this_property": ["The learned potential PET-OMat, relaxations of a supercell with a vacancy (53 atoms, 1 defect position): 31 s on 16 vCPUs (AMD EPYC).", "r²SCAN relaxation in a fixed cell, 2 runs (12 k-points): 52 s (54 atoms, 4 steps) and 1.8 min (53 atoms, 5 steps) on 16 vCPUs (Intel Xeon).", "r²SCAN single point, 3 runs: from 20 s (53 atoms, 12 k-points) to 4.2 min (53 atoms, 100 k-points) on 16 vCPUs, summing to 5.1 min.", "r²SCAN single point (9 atoms, 72 k-points): 18 s on 4 vCPUs (Intel Xeon).", "Together these used 2.2 vCPU-hours.", "Its runs, timed or not, include those on the perfect crystal, but not any shared ones behind its element's energy."]}}